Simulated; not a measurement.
{"formula": "Ca3Pd3Cu2", "space_group": "Cmcm", "property": "electric field gradients and quadrupole couplings", "method": {"name": "r²SCAN", "program": "our DFT code", "known_error": "In our tests on 74 crystals, 83 quadrupole couplings of various elements lay typically 10% from the measured ones, and within 25% four times in five, though small ones can be far off."}, "notes": ["The gradients are for atoms at rest. Vzz is the tensor's principal value of largest size. A coupling is the size of eQVzz/h, for the isotope's tabulated quadrupole moment Q (Stone, IAEA, INDC(NDS)-0833, 2021). A site's number counts its element's sites in the structure's order."], "caution": "Some of these results are doubtful; see the notes after them.", "values": {"sites": {"Ca1": {"Vzz_1e21_V_per_m2": -1.7, "asymmetry": 0.41, "isotope": "43Ca", "quadrupole_coupling_size_MHz": 1.68, "highest_NQR_line_MHz": 0.354}, "Ca2": {"Vzz_1e21_V_per_m2": 1.37, "asymmetry": 0.85, "isotope": "43Ca", "quadrupole_coupling_size_MHz": 1.35, "highest_NQR_line_MHz": 0.267}, "Pd1": {"Vzz_1e21_V_per_m2": 5.54, "asymmetry": 0.84, "isotope": "105Pd", "quadrupole_coupling_size_MHz": 88.3, "highest_NQR_line_MHz": 24.0}, "Pd2": {"Vzz_1e21_V_per_m2": 3.75, "asymmetry": 0.93, "isotope": "105Pd", "quadrupole_coupling_size_MHz": 59.8, "highest_NQR_line_MHz": 16.0}, "Cu": {"Vzz_1e21_V_per_m2": 1.65, "asymmetry": 0.41, "Vzz_axis": "at 75° to its shortest bond (to Pd)", "isotope": "63Cu", "quadrupole_coupling_size_MHz": 8.78, "highest_NQR_line_MHz": 4.51}}}, "structure": {"cell": {"a": 4.298, "b": 10.495, "c": 14.348}, "sites": [["Ca", "4c", 0, 0.1336, 0.25], ["Ca", "8f", 0, 0.4146, 0.1047], ["Pd", "4c", 0, 0.84, 0.25], ["Pd", "8f", 0, 0.1188, 0.0406], ["Cu", "8f", 0, 0.2856, 0.5981]], "relaxed_in": "r²SCAN", "starting_structure": "a calculated one from the Alexandria database"}, "ground_state": {"method": "r²SCAN", "program": "our DFT code", "energy_above_hull_meV_per_atom": 74, "magnetic_order": "none"}, "notes_on_the_results": {"notes": ["By Löwdin's projections, Cu's d orbitals hold 9.78 electrons, and dxy + dx²−y² − (dxz + dyz)/2 − dz² is −0.01, with z along the axis of Vzz. These counts move charge from anions to cations, so they compare only between sites with like neighbours, and to about 0.03 electron. A positive imbalance makes Vzz more positive, but uneven p orbitals, which aren't counted, often outweigh it.", "The gradient at Pd1 and Pd2 is what is left of large parts that cancel. In our repeats of gradients over 0.3 × 10²¹ V/m² that passed our other checks, our DFT code's and VASP's sizes differed by over a quarter at 3 of 36 sites of Pd and 12 of 55 of Pt.", "At Ca1, Ca2, Pd1 and Pd2, a coarser mesh of k-points may change the gradient by up to a quarter, or by 0.04 × 10²¹ V/m² where it is small.", "Where the asymmetry is near 1, Vzz's sign and axis say little."]}, "run_times": {"this_property": ["Our DFT code, r²SCAN single point with electric field gradients, 2 runs (16 atoms): 12 s (288 k-points) and 63 s (648 k-points) on 16 vCPUs (Intel Xeon).", "Our DFT code, r²SCAN single point (16 atoms, 288 k-points): 36 s on 16 vCPUs (Intel Xeon).", "Together these used 30 vCPU-minutes."]}}